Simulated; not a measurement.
{"formula": "TaW3", "space_group": "Cmcm", "property": "electric field gradients and quadrupole couplings", "method": {"name": "r²SCAN", "program": "dft", "known_error": "In our tests on 74 crystals, 83 quadrupole couplings of various elements lay typically 10% from the measured ones, and within 25% four times in five, though small ones can be far off."}, "notes": ["The gradients are for atoms at rest. Vzz is the tensor's principal value of largest size. A coupling is the size of eQVzz/h, for the isotope's tabulated quadrupole moment Q (Stone, IAEA, INDC(NDS)-0833, 2021). A site's number counts its element's sites in the structure's order.", "Spin–orbit coupling is left out, which can move the gradients at and beside Ta and W. In our tests it moved some heavy elements' by next to nothing, and Bi's in Bi₂Se₃ by over half.", "We haven't compared a gradient at W1 and W2 with measurement, so the known error doesn't cover it."], "caution": "Some of these results are doubtful; see the notes after them.", "structure": {"cell": {"a": 6.389, "b": 9.036, "c": 4.521}, "sites": [["Ta", "4c", 0, 0.1243, 0.25], ["W", "4c", 0, 0.6257, 0.25], ["W", "8g", 0.2473, 0.3749, 0.25]], "relaxed_in": "r²SCAN", "starting_structure": "a calculated one from the Alexandria database"}, "values": {"sites": {"Ta": {"Vzz_1e21_V_per_m2": 2.74, "asymmetry": 0.65, "Vzz_axis": "along a", "isotope": "181Ta", "quadrupole_coupling_size_MHz": 210, "highest_NQR_line_MHz": 42.9}, "W1": {"Vzz_1e21_V_per_m2": -3.44, "asymmetry": 0.28}, "W2": {"Vzz_1e21_V_per_m2": 2.63, "asymmetry": 0.87}}}, "ground_state": {"method": "r²SCAN", "program": "dft", "energy_above_hull_meV_per_atom": 8, "magnetic_order": "none"}, "notes_on_the_results": {"notes": ["At Ta, a coarser mesh of k-points changes the gradient by 7%.", "By Löwdin's projections, Ta's d orbitals hold 4.12 electrons, and dxy + dx²−y² − (dxz + dyz)/2 − dz² is 0.00, with z along the axis of Vzz. These counts move charge from anions to cations, so they compare only between sites with like neighbours, and to about 0.03 electron. A positive imbalance makes Vzz more positive, but uneven p orbitals, which aren't counted, often outweigh it.", "At W1 and W2, a coarser mesh of k-points may change the gradient by up to a quarter, or by 0.04 × 10²¹ V/m² where it is small.", "Where the asymmetry is near 1, Vzz's sign and axis say little."]}, "run_times": {"this_property": ["r²SCAN single point with electric field gradients, 2 runs (8 atoms): 9 s (1,400 k-points) and 17 s (3,042 k-points) on 16 vCPUs (AMD EPYC).", "r²SCAN single point (8 atoms, 672 k-points): 17 s on 4 vCPUs (AMD EPYC).", "Together these used 8.1 vCPU-minutes."]}}